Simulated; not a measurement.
{"material": "TiB₂ on CdZnTe₂(001)", "family": "semiconductors under one contact", "design": {"semiconductor": "CdZnTe2", "face": "(001)", "contact": "TiB2"}, "name": "TiB₂ on CdZnTe₂(001)", "semiconductor": "CdZnTe2", "semiconductor_face": "(001)", "contact": "TiB2", "contact_structure": "AlB₂ type", "contact_space_group": "P6/mmm", "spin": "none, so any magnetic order is left out", "terminating_element": null, "segregated_element": null, "method": "Periodic cells of alternating semiconductor and contact, each with two interfaces and its own orientation of the contact, which takes the strain. The learned potential PET-MAD chose each cell's endings and arrangement. Our DFT code then relaxed all but the semiconductor's middle in r²SCAN (PAW, 480 eV). A barrier joins r²SCAN's Fermi level to the bulk's HSE06 band edges through the electrostatic potential in that middle, with spin–orbit coupling in the valence edge. It and the interface energy are means of the cell's two interfaces. The interface energy is against the bulk semiconductor and the strained contact, whose strain energy is the learned potential's, at the chemical potentials given, which are in the middle of any range that is left free, and against the pure element for any added atoms. That with no reservoir has each cell at the potentials that favour it least, of those that the two crystals allow with the difference between the two mixed elements held as given. A relaxation has settled once its forces are under 0.12 eV/Å and the next step promises under 0.03 eV, or once they are under 0.35 eV/Å and two steps have gained under 0.03 eV.", "check_against_measurements": {"summary": "The calculated electron barriers were compared with 84 published values, for cleanly laid metals and a few silicides on 16 semiconductors, and their difference between two semiconductors under one contact was 0.42 eV off (root mean square), or 0.38 eV without two partly finished cases. Diamond, SiC, GaN and ZnO were then set aside, as their barriers had been 0.6 to 1.2 eV off in separate checks of changing the contact, and on the other eleven it was 0.30 eV off, against 0.58 eV for predicting none, with barriers that were 0.16 eV too low on average, and nearly 0.4 eV on ZnS, ZnTe and CdTe. The difference between two contacts on one III–V crystal was worse than predicting none, and so was that between two nitrides or other such compounds on Si or Ge. On Ge, counting a later comparison, six of the seven contacts that were calculated under 0.35 eV measure 0.49 to 0.60. The ordered alloys, InAs, GaSb, AlSb, AlP, BP, BAs, BeTe, CdSe, the polar faces of CdS, compound contacts on any of these but Si and Ge, hole barriers, interface energies and the effect of changing the face are unchecked.", "properties": {"electron barrier": {"bar": "missed, with an error in a change of 0.42 eV, against a bar of 0.40 and 1.50 for predicting no change, once two partly finished cases are counted", "least_change_taken_as_resolved": "0.45 eV"}}, "failed": {"a barrier's change between two contacts on one III–V crystal": "an error in a change of 0.22 eV, against a bar of 0.40 and 0.17 for predicting no change", "a barrier's change between two nitrides or other such compounds on Si or Ge": "an error in a change of 0.36 eV, against a bar of 0.40 and 0.26 for predicting no change"}}, "notes": ["with one cell, the barrier is that of the arrangement found, and another search could give a different one", "every interface is clean and at 0 K; the search lets the outer 3 to 4 Å of each crystal mix, which for a reactive metal can take up most or all of the contact, as that may be only 11 Å thick", "the search is short and can miss the lowest arrangement, and the barriers have no image lowering or band bending", "the k-mesh is shifted to leave out the zone's centre, so states at a band's very edge aren't sampled; a negative barrier means that the Fermi level lies in the band, and its size is rough", "VASP supplied the band edges' small steps from the k-mesh to the true extrema, and the spin–orbit shift", "the two mixed elements' chemical potentials differ as the energies of formation of CdTe and ZnTe do, or as nearly as the contact allows", "CdZnTe₂ is an ordered crystal, which stands for the alloy with equal parts", "a parent compound's calculated gap is 0.2 to 0.4 eV too narrow, so this crystal's is probably narrower than the real alloy's"], "caution": "Some of these results are doubtful; see the notes after them.", "electron_barrier_eV": 0.89, "hole_barrier_eV": 0.58, "hse06_band_gap_eV": 1.48, "interface_energy_J_per_m2": 2.19, "interface_energy_with_no_reservoir_J_per_m2": 3.76, "values_are": "means over the cells", "cells_without_a_result": 0, "barrier_standard_error_eV": 0.37, "barrier_standard_error_is": "from the difference between a cell's two interfaces", "chemical_potentials_against_the_elements_eV": {"Cd": -0.56, "Zn": -0.56, "Te": -0.56, "Ti": -1.68, "B": -0.84}, "cells": [{"contact_face": "(10-10)", "contact_strains_percent": [4.4, -2.0], "area_angstrom2": 39.9, "formula": "B40Cd8Te18Ti24Zn8", "electron_barrier_eV": 0.89, "hole_barrier_eV": 0.58, "interface_energy_J_per_m2": 2.19, "rough_electron_barriers_at_the_semiconductors_upper_and_lower_faces_from_the_field_in_its_middle_eV": [1.26, 0.52], "k_mesh": [4, 4, 1], "largest_force_eV_per_angstrom": 0.045, "relaxation_settled": true, "thickest_mixed_layer_angstrom": 0.0, "contact_atoms": 64, "contact_atoms_over_3.6_angstrom_from_the_semiconductors": 51, "structure_from_the_learned_potential": {"lattice_angstrom": [[4.468, 4.468, 0.0], [-4.468, 4.468, 0.0], [0.694, 3.342, 42.888]], "species": ["Ti", "Ti", "Ti", "Ti", "B", "B", "B", "B", "B", "B", "B", "B", "Ti", "Ti", "Ti", "Ti", "Te", "Te", "Cd", "Cd", "Te", "Te", "Zn", "Zn", "Te", "Te", "Cd", "Cd", "Te", "Te", "Zn", "Zn", "Te", "Te", "Cd", "Cd", "Te", "Te", "Zn", "Zn", "Te", "Te", "Cd", "Cd", "Te", "Te", "Zn", "Zn", "Te", "Te", "Ti", "Ti", "Ti", "Ti", "B", "B", "B", "B", "B", "B", "B", "B", "Ti", "Ti", "Ti", "Ti", "B", "B", "B", "B", "B", "B", "B", "B", "Ti", "Ti", "Ti", "Ti", "B", "B", "B", "B", "B", "B", "B", "B", "Ti", "Ti", "Ti", "Ti", "B", "B", "B", "B", "B", "B", "B", "B"], "cartesian_positions_angstrom": [[1.487, 5.581, -16.883], [-0.745, 7.813, -16.886], [-0.746, 3.346, -16.883], [-2.982, 5.582, -16.884], [-0.74, 5.587, -16.001], [-2.986, 3.343, -15.995], [1.48, 3.338, -15.996], [-0.74, 1.119, -15.995], [2.605, 4.458, -15.225], [-1.864, 4.469, -15.225], [0.37, 2.229, -15.124], [0.37, 6.698, -15.091], [-1.847, 6.7, -14.308], [0.368, 4.472, -14.298], [-1.875, 2.224, -14.299], [-4.108, 4.454, -14.296], [-1.889, 4.41, -12.337], [2.579, 4.519, -12.332], [0.469, 2.231, -12.199], [2.18, 6.641, -10.118], [0.288, 2.234, -9.301], [-0.374, 6.702, -9.373], [0.012, -0.1, -7.842], [0.004, 4.561, -7.842], [2.234, 4.468, -6.376], [-2.234, 4.468, -6.376], [2.234, 2.234, -4.653], [2.234, 6.702, -4.653], [0.0, 6.702, -2.929], [0.0, 2.234, -2.929], [0.0, 0.0, -1.464], [0.0, 4.468, -1.464], [2.234, 4.468, 0.0], [-2.234, 4.468, 0.0], [2.234, 2.234, 1.724], [2.234, 6.702, 1.724], [0.0, 6.702, 3.447], [0.0, 2.234, 3.447], [0.0, 0.0, 4.912], [0.0, 4.468, 4.912], [2.234, 4.468, 6.376], [-2.234, 4.468, 6.376], [2.239, 2.274, 8.118], [2.234, 6.664, 8.119], [0.0, 6.686, 9.866], [0.0, 2.23, 9.861], [-1.013, 4.457, 11.004], [-3.512, 4.461, 11.007], [0.02, 8.922, 13.663], [-0.116, 4.453, 13.68], [2.188, 4.455, 15.532], [-0.048, 2.219, 15.536], [-0.046, 6.694, 15.537], [-2.287, 4.454, 15.552], [2.185, 2.223, 16.331], [2.185, 6.689, 16.33], [-0.043, 4.456, 16.468], [4.413, 4.457, 16.471], [-1.17, 3.332, 17.237], [1.076, 5.578, 17.238], [1.072, 1.111, 17.239], [3.294, 3.333, 17.24], [-1.168, 5.574, 18.116], [1.069, 7.804, 18.117], [1.07, 3.336, 18.119], [3.298, 5.575, 18.12], [3.297, 3.336, 19.016], [1.071, 5.576, 19.016], [1.07, 1.109, 19.017], [-1.169, 3.336, 19.015], [2.183, 2.222, 19.883], [-0.05, 4.455, 19.875], [4.417, 4.455, 19.876], [2.184, 6.69, 19.882], [-2.284, 4.456, 20.748], [-0.05, 2.222, 20.749], [-0.05, 6.69, 20.748], [2.184, 4.456, 20.749], [2.184, 2.222, 21.63], [-0.051, 4.456, 21.626], [4.417, 4.456, 21.626], [2.184, 6.69, 21.63], [1.066, 1.105, 22.494], [-1.168, 3.339, 22.497], [3.3, 3.338, 22.498], [1.066, 5.572, 22.494], [1.066, 7.806, 23.371], [3.3, 5.572, 23.371], [-1.167, 5.573, 23.372], [1.066, 3.339, 23.372], [1.066, 1.105, 24.242], [-1.168, 3.338, 24.249], [3.3, 3.338, 24.248], [1.065, 5.572, 24.242], [4.421, 4.459, 25.106], [2.178, 6.686, 25.106], [2.179, 2.218, 25.109], [-0.049, 4.458, 25.107]]}, "structure_relaxed_in_r2scan": {"lattice_angstrom": [[4.468, 4.468, 0.0], [-4.468, 4.468, 0.0], [0.701, 3.345, 42.853]], "species": ["Ti", "Ti", "Ti", "Ti", "B", "B", "B", "B", "B", "B", "B", "B", "Ti", "Ti", "Ti", "Ti", "Te", "Te", "Cd", "Cd", "Te", "Te", "Zn", "Zn", "Te", "Te", "Cd", "Cd", "Te", "Te", "Zn", "Zn", "Te", "Te", "Cd", "Cd", "Te", "Te", "Zn", "Zn", "Te", "Te", "Cd", "Cd", "Te", "Te", "Zn", "Zn", "Te", "Te", "Ti", "Ti", "Ti", "Ti", "B", "B", "B", "B", "B", "B", "B", "B", "Ti", "Ti", "Ti", "Ti", "B", "B", "B", "B", "B", "B", "B", "B", "Ti", "Ti", "Ti", "Ti", "B", "B", "B", "B", "B", "B", "B", "B", "Ti", "Ti", "Ti", "Ti", "B", "B", "B", "B", "B", "B", "B", "B"], "cartesian_positions_angstrom": [[1.487, 5.576, -16.868], [-0.754, 7.817, -16.874], [-0.753, 3.349, -16.872], [-2.983, 5.58, -16.876], [-0.75, 5.582, -15.99], [-2.986, 3.349, -15.986], [1.481, 3.342, -15.975], [-0.747, 1.112, -15.979], [2.602, 4.455, -15.211], [-1.871, 4.471, -15.212], [0.365, 2.228, -15.107], [0.363, 6.697, -15.1], [-1.846, 6.692, -14.301], [0.359, 4.48, -14.3], [-1.885, 2.227, -14.31], [-4.106, 4.446, -14.301], [-1.885, 4.402, -12.328], [2.58, 4.525, -12.331], [0.445, 2.232, -12.247], [2.175, 6.671, -10.106], [0.295, 2.232, -9.322], [-0.371, 6.7, -9.353], [0.012, -0.101, -7.842], [0.008, 4.563, -7.842], [2.234, 4.468, -6.376], [-2.234, 4.468, -6.376], [2.234, 2.234, -4.653], [2.234, 6.702, -4.653], [0.0, 6.702, -2.929], [0.0, 2.234, -2.929], [0.0, 0.0, -1.464], [0.0, 4.468, -1.464], [2.234, 4.468, 0.0], [-2.234, 4.468, 0.0], [2.234, 2.234, 1.724], [2.234, 6.702, 1.724], [0.0, 6.702, 3.447], [0.0, 2.234, 3.447], [0.0, 0.0, 4.912], [0.0, 4.468, 4.912], [2.234, 4.468, 6.376], [-2.234, 4.468, 6.376], [2.239, 2.276, 8.123], [2.234, 6.659, 8.122], [0.002, 6.689, 9.87], [0.002, 2.234, 9.863], [-0.995, 4.458, 11.017], [-3.523, 4.464, 11.025], [0.035, 8.927, 13.671], [-0.136, 4.459, 13.693], [2.189, 4.458, 15.548], [-0.051, 2.218, 15.547], [-0.049, 6.698, 15.55], [-2.29, 4.456, 15.56], [2.182, 2.225, 16.336], [2.185, 6.69, 16.336], [-0.038, 4.456, 16.464], [4.405, 4.458, 16.47], [-1.165, 3.338, 17.23], [1.071, 5.575, 17.23], [1.062, 1.107, 17.233], [3.294, 3.338, 17.235], [-1.162, 5.567, 18.119], [1.06, 7.812, 18.121], [1.062, 3.343, 18.124], [3.302, 5.569, 18.126], [3.296, 3.336, 19.01], [1.07, 5.576, 19.01], [1.067, 1.108, 19.011], [-1.168, 3.338, 19.009], [2.182, 2.222, 19.867], [-0.051, 4.458, 19.864], [4.417, 4.456, 19.865], [2.184, 6.69, 19.866], [-2.286, 4.456, 20.738], [-0.052, 2.222, 20.74], [-0.052, 6.69, 20.739], [2.182, 4.456, 20.74], [2.182, 2.222, 21.622], [-0.05, 4.457, 21.624], [4.417, 4.457, 21.624], [2.182, 6.69, 21.622], [1.066, 1.106, 22.48], [-1.168, 3.34, 22.479], [3.301, 3.34, 22.478], [1.066, 5.574, 22.479], [1.067, 7.809, 23.36], [3.301, 5.575, 23.36], [-1.166, 5.574, 23.36], [1.066, 3.342, 23.36], [1.067, 1.107, 24.236], [-1.168, 3.34, 24.24], [3.3, 3.34, 24.237], [1.067, 5.574, 24.234], [4.419, 4.46, 25.089], [2.18, 6.688, 25.093], [2.181, 2.222, 25.089], [-0.047, 4.459, 25.092]]}}], "notes_on_the_results": {"notes": ["in cell 1 the two interfaces together are rich in the semiconductor's anions, as the search could choose among a face's endings and add atoms; a real contact with fewer to draw on could have another barrier", "the search could add or remove atoms at the chemical potentials given, as if from a reservoir, and the interface energy includes what that gained; had the two crystals been their only source, with pure elements left over or the alloy's proportions shifted, the same cells would give 3.76 J/m², or less if those elements reacted in turn", "along (001) this ordered alloy is a stack of pure planes, and the search tried only three of each face's four endings, so which parent compound's layer meets the contact, and a surplus of up to a plane, may come from that limit or from only a slight preference"]}, "run_times": ["structure search with the learned potential PET-MAD (98 atoms): 534 s on 16 vCPUs (AMD EPYC).", "r²SCAN relaxation in our DFT code (98 atoms): 83 s on 16 vCPUs (AMD EPYC).", "r²SCAN single point in our DFT code (98 atoms): 268 s on 16 vCPUs (AMD EPYC)."]}